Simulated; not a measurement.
{"formula": "Rb3TmY2O6", "space_group": "C2/m", "property": "Bader charges", "method": {"name": "r²SCAN, with Bader's analysis of the density", "program": "our DFT code", "known_error": "In our tests on ten compounds of lanthanides with 4f in the core, our DFT code's charge on the lanthanide was 0.03 to 0.08 e higher than VASP's, and no other element's differed by more."}, "notes": ["A Bader charge is not an oxidation state: in a salt it's usually smaller, and in an alloy it also counts how the atoms share the space.", "Our own script averages the atoms' charges, and gives any maximum of the density on a bond between two like atoms of a non-metal or metalloid to those atoms.", "The remaining notes are on the crystal's structure and ground state.", "Tm is calculated as trivalent, with its 4f electrons held in the core, so their moment and levels are left out. Its PAW file is pslibrary's, regenerated with an added f projector that was set by agreement with VASP.", "Tm's empty 4f level may really lie below the conduction band, and narrow the gap.", "The gap in r²SCAN is usually too narrow, unless a real 4f level lies inside it."], "values": {"mean_charges_e": {"Rb": 0.81, "Tm": 2.14, "Y": 2.17, "O": -1.48}, "mean_basin_volumes_Å3": {"Rb": 22.7, "Tm": 12.7, "Y": 12.8, "O": 15.9}}, "structure": {"cell": {"a": 5.991, "b": 10.376, "c": 6.8, "beta": 107.08}, "sites": [["Rb", "2a", 0, 0, 0], ["Rb", "4g", 0, 0.3337, 0], ["Tm", "2d", 0, 0.5, 0.5], ["Y", "4h", 0, 0.1667, 0.5], ["O", "4i", 0.2296, 0, 0.6749], ["O", "8j", 0.2226, 0.3357, 0.6748]], "relaxed_in": "r²SCAN", "starting_structure": "a calculated one from the Alexandria database"}, "ground_state": {"method": "r²SCAN", "program": "our DFT code", "energy_above_hull_meV_per_atom": 2, "magnetic_order_without_4f_moments": "none"}, "run_times": {"this_property": ["Our DFT code, r²SCAN single point with Bader charges (12 atoms, 200 k-points): 36 s on 4 vCPUs (Intel Xeon)."]}}